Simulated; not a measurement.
{"material": "amorphous Si₀.₉Hf₀.₁O₂ on SiGe", "family": "amorphous insulators on silicon, germanium and other cubic channels", "design": {"channel": "SiGe", "host": "Si", "guest": "Hf", "share": 0.1, "nitrogen": 0}, "what": "one periodic stack of amorphous Si₀.₉Hf₀.₁O₂ and SiGe(001), with two interfaces", "formula": "Hf4Ge44O104Si84", "method": "A stack is periodic, with two abrupt interfaces on SiGe(001), and has no native oxide, interlayer, hydrogen or fixed charge. The insulator has just enough extra anions to take the electrons of the faces' cut bonds. The channel is an unstrained, ordered cell of eight atoms, and not a random alloy. The insulator was melted and quenched between the faces by the learned potential PET-MAD, with every mass set to 25 u, under restraints that keep the channel whole, its back bonds free of anions, the anions apart and the film unpolarised. Then r²SCAN relaxed it for up to about eight steps at one k-point, with the channel's inner planes held, and lined up the two sides by the potentials at their atoms. The insulator's edges are medians over 6 cells of the glass alone, which PET-MAD quenched and r²SCAN relaxed. They are from PBE0 with 1/ε∞ of exact exchange, in one snapshot of PET-MAD's zero-point and 300 K vibrations. The channel's edges are HSE06's at r²SCAN's lattice, with the valence edge raised as spin–orbit coupling raises r²SCAN's. The code is our DFT code, but for the channel's lattice and spin–orbit shift and the glass's ε∞, which are VASP's.", "check_against_measurements": {"summary": "This method failed its check, against internal photoemission from one group on 12 channels and photoemission from seven groups on silicon. Between channels, a change in the insulator's conduction edge over the channel's valence edge was 0.68 eV off (root mean square), where 0.5 was allowed and predicting no change gives 0.70. A change of insulator was 0.69 eV off for electrons, against 0.64, and 0.87 for holes, against 0.92. Without silica, both were about twice as far off as predicting no change. Against internal photoemission, the conduction edges of insulators other than silica lay 0.5 eV too low on silicon, on average, and 0.5 eV too high on germanium. Barriers for holes were 0.7 eV too high on average, and Al₂O₃'s and HfO₂'s on silicon 0.9 to 2.3 eV too high. Nine of the alloy channels weren't compared, SiGe among them. The channel's gap, which the barrier for electrons subtracts, is unchecked, as are the density, the permittivity and the bonds.", "properties": {}}, "caveats": ["The potential feels no long-range field, and it sets where the ions near the interface end up, and so the interface's dipole. Melting eight pairs again in r²SCAN moved their mean barriers by up to 0.7 eV, and the standard errors leave that out.", "A stack has a gap if r²SCAN gives it over 0.3 eV at its one k-point. The others are averaged in, and the mean is unsound if they are the majority.", "By our own rule, a cell is partly crystallised if its cations' strongest Bragg peak is over half a perfect crystal's. Glassy ones have 0.15 to 0.4 of it, and some lie between.", "The hybrid's gaps of these glasses can miss those of real films by about 2 eV either way. Silica's is 9.9 eV against a measured 8.9 (Afanas'ev and Stesmans, 2000)."], "this_stack": {"electron_barrier_ev": 3.742, "hole_barrier_ev": 4.509, "r2scan_gap_at_one_k_point_ev": 0.418}, "mean_of_all_stacks": {"electron_barrier_ev": 3.207, "hole_barrier_ev": 5.045, "percent_with_a_gap": 70.0}, "partly_crystallised": false, "strongest_bragg_peak_of_the_cations": 0.191, "mean_atom_of_the_channel_faces": {"bonds_to_insulator_anions": 2.0, "bonds_to_insulator_cations": 0.0, "bonds_along_the_face": 0.0, "share_with_under_four_bonds": 0.062}, "largest_force_left_ev_angstrom": 0.131, "quench_ps": 13.8, "structure_from_learned_potential": {"lattice_angstrom": [[11.106, 0.0, 0.0], [0.0, 11.106, 0.0], [0.0, 0.0, 33.204]], "sites_fractional": [["Si", 0.0433, 0.0272, 0.4194], ["Ge", 0.2747, 0.2388, 0.4192], ["Si", 0.0879, 0.492, 0.4345], ["Ge", 0.2315, 0.7216, 0.4103], ["Si", 0.5275, 0.0135, 0.4215], ["Ge", 0.7271, 0.2319, 0.4193], ["Si", 0.469, 0.4787, 0.4175], ["Ge", 0.7729, 0.7813, 0.4323], ["Si", 0.1375, 0.367, 0.3792], ["Ge", 0.3959, 0.1157, 0.3755], ["Si", 0.1211, 0.8768, 0.3763], ["Ge", 0.3784, 0.6132, 0.3704], ["Si", 0.6181, 0.3779, 0.3785], ["Ge", 0.8821, 0.1211, 0.3802], ["Si", 0.6347, 0.8627, 0.3795], ["Ge", 0.842, 0.6649, 0.3754], ["Si", 0.0034, 0.2508, 0.3375], ["Ge", 0.2514, 0.0008, 0.3355], ["Si", 0.0008, 0.7514, 0.3349], ["Ge", 0.2426, 0.4936, 0.3326], ["Si", 0.5061, 0.2515, 0.3344], ["Ge", 0.7484, 0.9999, 0.3365], ["Si", 0.5052, 0.7506, 0.3351], ["Ge", 0.7462, 0.5015, 0.3365], ["Si", 0.1223, 0.125, 0.2927], ["Ge", 0.3778, 0.375, 0.2927], ["Si", 0.1223, 0.625, 0.2927], ["Ge", 0.3778, 0.875, 0.2927], ["Si", 0.6223, 0.125, 0.2927], ["Ge", 0.8778, 0.375, 0.2927], ["Si", 0.6223, 0.625, 0.2927], ["Ge", 0.8778, 0.875, 0.2927], ["Si", 0.0027, 0.0, 0.2509], ["Ge", 0.2472, 0.25, 0.2509], ["Si", 0.0027, 0.5, 0.2509], ["Ge", 0.2472, 0.75, 0.2509], ["Si", 0.5027, 0.0, 0.2509], ["Ge", 0.7472, 0.25, 0.2509], ["Si", 0.5027, 0.5, 0.2509], ["Ge", 0.7472, 0.75, 0.2509], ["Si", 0.1223, 0.375, 0.209], ["Ge", 0.3778, 0.125, 0.209], ["Si", 0.1223, 0.875, 0.209], ["Ge", 0.3778, 0.625, 0.209], ["Si", 0.6223, 0.375, 0.209], ["Ge", 0.8778, 0.125, 0.209], ["Si", 0.6223, 0.875, 0.209], ["Ge", 0.8778, 0.625, 0.209], ["Si", 0.0027, 0.25, 0.1672], ["Ge", 0.2472, 0.0, 0.1672], ["Si", 0.0027, 0.75, 0.1672], ["Ge", 0.2472, 0.5, 0.1672], ["Si", 0.5027, 0.25, 0.1672], ["Ge", 0.7472, 0.0, 0.1672], ["Si", 0.5027, 0.75, 0.1672], ["Ge", 0.7472, 0.5, 0.1672], ["Si", 0.1223, 0.125, 0.1254], ["Ge", 0.3778, 0.375, 0.1254], ["Si", 0.1223, 0.625, 0.1254], ["Ge", 0.3778, 0.875, 0.1254], ["Si", 0.6223, 0.125, 0.1254], ["Ge", 0.8778, 0.375, 0.1254], ["Si", 0.6223, 0.625, 0.1254], ["Ge", 0.8778, 0.875, 0.1254], ["Si", 0.0012, 0.0022, 0.0853], ["Ge", 0.2503, 0.248, 0.0828], ["Si", 0.0012, 0.5009, 0.0819], ["Ge", 0.2536, 0.7484, 0.0851], ["Si", 0.5036, 0.9959, 0.0842], ["Ge", 0.7526, 0.2494, 0.083], ["Si", 0.5045, 0.4987, 0.0841], ["Ge", 0.7523, 0.7475, 0.0834], ["Si", 0.1224, 0.3716, 0.0415], ["Ge", 0.3889, 0.125, 0.0418], ["Si", 0.1237, 0.8761, 0.0474], ["Ge", 0.3892, 0.6311, 0.0435], ["Si", 0.6263, 0.3767, 0.0425], ["Ge", 0.8897, 0.128, 0.0415], ["Si", 0.6244, 0.8709, 0.0435], ["Ge", 0.8845, 0.6344, 0.0383], ["Si", 0.0297, 0.2288, 0.998], ["Ge", 0.2303, 0.0146, 0.0046], ["Si", 0.0374, 0.7459, 0.001], ["Ge", 0.2373, 0.524, 0.0069], ["Si", 0.5362, 0.2274, 0.0027], ["Ge", 0.7412, 0.0117, 0.0053], ["Si", 0.5298, 0.7323, 0.0001], ["Ge", 0.7348, 0.5207, 0.0004], ["O", 0.3885, 0.3676, 0.431], ["Si", 0.4364, 0.8443, 0.5861], ["Hf", 0.6017, 0.9524, 0.7537], ["O", 0.8077, 0.6313, 0.7676], ["Hf", 0.3412, 0.6449, 0.6542], ["O", 0.5303, 0.4101, 0.6846], ["O", 0.7579, 0.9532, 0.722], ["O", 0.4247, 0.9722, 0.7769], ["Si", 0.2522, 0.2654, 0.7195], ["O", 0.3212, 0.3672, 0.5268], ["O", 0.9281, 0.4058, 0.8905], ["O", 0.459, 0.4263, 0.8113], ["O", 0.2429, 0.7059, 0.8322], ["O", 0.57, 0.2307, 0.8775], ["Si", 0.7429, 0.2167, 0.7933], ["O", 0.202, 0.6867, 0.69], ["O", 0.1775, 0.7377, 0.9079], ["O", 0.6296, 0.1795, 0.5702], ["Si", 0.8776, 0.9914, 0.6992], ["O", 0.9537, 0.458, 0.451], ["O", 0.0204, 0.0017, 0.4676], ["O", 0.6313, 0.7933, 0.7802], ["Si", 0.4826, 0.9069, 0.5048], ["O", 0.9416, 0.6366, 0.891], ["O", 0.311, 0.2919, 0.6764], ["O", 0.5142, 0.7658, 0.4952], ["O", 0.7912, 0.946, 0.9599], ["O", 0.9578, 0.6496, 0.7073], ["Si", 0.2926, 0.7122, 0.8779], ["O", 0.0202, 0.9706, 0.5959], ["Si", 0.9909, 0.0924, 0.5712], ["O", 0.9596, 0.332, 0.666], ["O", 0.9942, 0.2319, 0.475], ["O", 0.9655, 0.2952, 0.9607], ["O", 0.6438, 0.8409, 0.6492], ["O", 0.3098, 0.4883, 0.9623], ["O", 0.8001, 0.465, 0.9558], ["Si", 0.3717, 0.2434, 0.5075], ["Si", 0.5808, 0.5375, 0.7019], ["Si", 0.9326, 0.875, 0.6176], ["O", 0.8699, 0.1218, 0.6768], ["O", 0.9037, 0.4365, 0.7337], ["Si", 0.4232, 0.3641, 0.6545], ["O", 0.9869, 0.9994, 0.7329], ["Si", 0.3438, 0.087, 0.7746], ["Si", 0.7056, 0.185, 0.8818], ["O", 0.7264, 0.5599, 0.6964], ["Si", 0.8448, 0.5711, 0.7254], ["O", 0.8958, 0.0797, 0.5328], ["O", 0.3118, 0.743, 0.4559], ["O", 0.9467, 0.4995, 0.5983], ["O", 0.7727, 0.3055, 0.4651], ["O", 0.3807, 0.8256, 0.8903], ["Si", 0.3598, 0.335, 0.7953], ["O", 0.0993, 0.2639, 0.7273], ["Si", 0.0132, 0.377, 0.708], ["Si", 0.7097, 0.6864, 0.7992], ["O", 0.3379, 0.5968, 0.5153], ["O", 0.1282, 0.1259, 0.9845], ["O", 0.9208, 0.6296, 0.5426], ["O", 0.2553, 0.9151, 0.9542], ["O", 0.5821, 0.0036, 0.5213], ["O", 0.661, 0.1043, 0.7802], ["Si", 0.0239, 0.0595, 0.8718], ["Si", 0.0199, 0.5158, 0.8808], ["O", 0.0318, 0.8338, 0.9608], ["O", 0.9809, 0.0262, 0.8267], ["Si", 0.6224, 0.2051, 0.6181], ["Si", 0.9051, 0.3474, 0.479], ["O", 0.1342, 0.4899, 0.9096], ["O", 0.9245, 0.0784, 0.9069], ["O", 0.2472, 0.321, 0.8263], ["O", 0.2843, 0.1995, 0.4716], ["Si", 0.1119, 0.6632, 0.8137], ["O", 0.4186, 0.2015, 0.7925], ["O", 0.3523, 0.7412, 0.6057], ["O", 0.8771, 0.8595, 0.8922], ["O", 0.4686, 0.2751, 0.9642], ["O", 0.6409, 0.131, 0.9925], ["O", 0.3057, 0.3644, 0.751], ["O", 0.1169, 0.4794, 0.7056], ["O", 0.4953, 0.6421, 0.6833], ["Si", 0.414, 0.6676, 0.4805], ["Si", 0.5883, 0.4623, 0.7917], ["O", 0.1305, 0.4995, 0.5447], ["O", 0.0698, 0.5355, 0.8349], ["O", 0.0142, 0.7631, 0.8295], ["O", 0.9223, 0.8976, 0.6652], ["Si", 0.2791, 0.4732, 0.9148], ["O", 0.7547, 0.6606, 0.6052], ["O", 0.1308, 0.638, 0.9925], ["O", 0.4483, 0.946, 0.6215], ["Si", 0.2246, 0.1865, 0.844], ["O", 0.6316, 0.1086, 0.435], ["O", 0.5134, 0.9594, 0.7011], ["O", 0.6264, 0.633, 0.9845], ["O", 0.3944, 0.1434, 0.544], ["O", 0.521, 0.2426, 0.4986], ["Si", 0.9858, 0.4968, 0.5499], ["O", 0.7806, 0.7368, 0.838], ["O", 0.559, 0.5275, 0.7496], ["O", 0.3468, 0.5836, 0.8911], ["O", 0.6758, 0.3468, 0.7862], ["O", 0.4505, 0.0285, 0.934], ["Si", 0.8641, 0.3564, 0.9309], ["O", 0.5738, 0.7936, 0.5774], ["Si", 0.8935, 0.6369, 0.5917], ["O", 0.1124, 0.9589, 0.8926], ["O", 0.2861, 0.1276, 0.7313], ["O", 0.7778, 0.2111, 0.8411], ["Si", 0.1343, 0.862, 0.9272], ["O", 0.9514, 0.1924, 0.6036], ["Si", 0.8788, 0.2293, 0.6442], ["O", 0.979, 0.7375, 0.6125], ["O", 0.7444, 0.2755, 0.6323], ["O", 0.2094, 0.1002, 0.8014], ["Si", 0.5555, 0.9583, 0.6554], ["O", 0.3563, 0.4798, 0.6353], ["O", 0.8775, 0.2103, 0.7728], ["Si", 0.2444, 0.4836, 0.5143], ["O", 0.4505, 0.9641, 0.4602], ["O", 0.3217, 0.1192, 0.8702], ["Si", 0.5413, 0.1401, 0.5342], ["O", 0.496, 0.276, 0.6248], ["O", 0.4949, 0.57, 0.4552], ["Hf", 0.4303, 0.2001, 0.9098], ["Si", 0.8193, 0.977, 0.9133], ["O", 0.1848, 0.4662, 0.47], ["O", 0.1496, 0.1203, 0.4132], ["O", 0.9167, 0.3917, 0.5255], ["Si", 0.3995, 0.8967, 0.9326], ["O", 0.3879, 0.8913, 0.5426], ["O", 0.095, 0.1864, 0.866], ["O", 0.4647, 0.8043, 0.9637], ["O", 0.8023, 0.8844, 0.5945], ["Hf", 0.0193, 0.1094, 0.7752], ["O", 0.1016, 0.1242, 0.5393], ["O", 0.7037, 0.0404, 0.8927], ["Si", 0.007, 0.1088, 0.5009], ["O", 0.764, 0.2584, 0.9195], ["O", 0.3255, 0.3438, 0.902], ["O", 0.6404, 0.5704, 0.8189], ["O", 0.6246, 0.0823, 0.6441], ["Si", 0.6914, 0.7939, 0.6059], ["Si", 0.1005, 0.6229, 0.7171], ["O", 0.098, 0.6337, 0.4232], ["O", 0.1206, 0.6481, 0.7655], ["Si", 0.9037, 0.7485, 0.8618]]}, "structure_after_r2scan": {"lattice_angstrom": [[11.106, 0.0, 0.0], [0.0, 11.106, 0.0], [0.0, 0.0, 33.204]], "sites_fractional": [["Si", 0.0398, 0.0305, 0.4179], ["Ge", 0.271, 0.2412, 0.4176], ["Si", 0.0856, 0.4917, 0.4322], ["Ge", 0.2294, 0.7224, 0.4094], ["Si", 0.5254, 0.0138, 0.4201], ["Ge", 0.7233, 0.2327, 0.418], ["Si", 0.4659, 0.4789, 0.4157], ["Ge", 0.7773, 0.784, 0.428], ["Si", 0.1355, 0.3672, 0.3775], ["Ge", 0.3927, 0.1167, 0.375], ["Si", 0.1209, 0.878, 0.3768], ["Ge", 0.376, 0.6155, 0.3701], ["Si", 0.616, 0.3774, 0.3783], ["Ge", 0.8789, 0.124, 0.3801], ["Si", 0.6284, 0.8663, 0.3783], ["Ge", 0.8465, 0.6568, 0.3738], ["Si", 0.0019, 0.2503, 0.3367], ["Ge", 0.25, 0.9999, 0.335], ["Si", 0.0027, 0.7523, 0.3349], ["Ge", 0.2422, 0.4938, 0.332], ["Si", 0.5049, 0.2513, 0.3338], ["Ge", 0.7488, 0.0004, 0.336], ["Si", 0.5041, 0.7497, 0.3344], ["Ge", 0.7452, 0.4974, 0.3358], ["Si", 0.1223, 0.125, 0.2927], ["Ge", 0.3778, 0.375, 0.2927], ["Si", 0.1223, 0.625, 0.2927], ["Ge", 0.3778, 0.875, 0.2927], ["Si", 0.6223, 0.125, 0.2927], ["Ge", 0.8778, 0.375, 0.2927], ["Si", 0.6223, 0.625, 0.2927], ["Ge", 0.8778, 0.875, 0.2927], ["Si", 0.0027, 0.0, 0.2509], ["Ge", 0.2472, 0.25, 0.2509], ["Si", 0.0027, 0.5, 0.2509], ["Ge", 0.2472, 0.75, 0.2509], ["Si", 0.5027, 0.0, 0.2509], ["Ge", 0.7472, 0.25, 0.2509], ["Si", 0.5027, 0.5, 0.2509], ["Ge", 0.7472, 0.75, 0.2509], ["Si", 0.1223, 0.375, 0.209], ["Ge", 0.3778, 0.125, 0.209], ["Si", 0.1223, 0.875, 0.209], ["Ge", 0.3778, 0.625, 0.209], ["Si", 0.6223, 0.375, 0.209], ["Ge", 0.8778, 0.125, 0.209], ["Si", 0.6223, 0.875, 0.209], ["Ge", 0.8778, 0.625, 0.209], ["Si", 0.0027, 0.25, 0.1672], ["Ge", 0.2472, 0.0, 0.1672], ["Si", 0.0027, 0.75, 0.1672], ["Ge", 0.2472, 0.5, 0.1672], ["Si", 0.5027, 0.25, 0.1672], ["Ge", 0.7472, 0.0, 0.1672], ["Si", 0.5027, 0.75, 0.1672], ["Ge", 0.7472, 0.5, 0.1672], ["Si", 0.1223, 0.125, 0.1254], ["Ge", 0.3778, 0.375, 0.1254], ["Si", 0.1223, 0.625, 0.1254], ["Ge", 0.3778, 0.875, 0.1254], ["Si", 0.6223, 0.125, 0.1254], ["Ge", 0.8778, 0.375, 0.1254], ["Si", 0.6223, 0.625, 0.1254], ["Ge", 0.8778, 0.875, 0.1254], ["Si", 0.9978, 0.0049, 0.0851], ["Ge", 0.2461, 0.2506, 0.0825], ["Si", 0.9984, 0.5025, 0.0816], ["Ge", 0.2513, 0.7511, 0.085], ["Si", 0.4997, 0.9977, 0.0841], ["Ge", 0.7497, 0.252, 0.0827], ["Si", 0.5016, 0.5008, 0.0838], ["Ge", 0.7492, 0.75, 0.0834], ["Si", 0.1182, 0.3737, 0.04], ["Ge", 0.3837, 0.1265, 0.0412], ["Si", 0.1193, 0.8777, 0.047], ["Ge", 0.3844, 0.6321, 0.0425], ["Si", 0.621, 0.3776, 0.0416], ["Ge", 0.8839, 0.1286, 0.0404], ["Si", 0.6191, 0.872, 0.0431], ["Ge", 0.8787, 0.6351, 0.0376], ["Si", 0.0223, 0.2313, 0.9969], ["Ge", 0.2217, 0.0188, 0.0046], ["Si", 0.0321, 0.7468, 0.0012], ["Ge", 0.2324, 0.5264, 0.0056], ["Si", 0.5294, 0.2287, 0.0016], ["Ge", 0.7321, 0.0137, 0.0047], ["Si", 0.5238, 0.7345, 0.9992], ["Ge", 0.7274, 0.5227, 0.9997], ["O", 0.3834, 0.3685, 0.4287], ["Si", 0.4243, 0.8425, 0.5846], ["Hf", 0.5838, 0.9533, 0.7525], ["O", 0.7912, 0.6325, 0.7662], ["Hf", 0.3257, 0.6467, 0.6534], ["O", 0.5143, 0.4119, 0.6838], ["O", 0.7385, 0.9567, 0.7196], ["O", 0.4076, 0.974, 0.7754], ["Si", 0.2349, 0.2675, 0.7189], ["O", 0.3084, 0.3643, 0.5258], ["O", 0.9163, 0.4067, 0.8892], ["O", 0.4418, 0.4292, 0.8102], ["O", 0.2276, 0.7133, 0.8303], ["O", 0.5522, 0.2322, 0.8773], ["Si", 0.7237, 0.2178, 0.7924], ["O", 0.1857, 0.6873, 0.6889], ["O", 0.1616, 0.74, 0.9058], ["O", 0.6155, 0.1798, 0.5703], ["Si", 0.8609, 0.9942, 0.6985], ["O", 0.9511, 0.4572, 0.4484], ["O", 0.0164, 0.0047, 0.4661], ["O", 0.6154, 0.7936, 0.7781], ["Si", 0.4756, 0.9054, 0.5034], ["O", 0.9252, 0.6388, 0.8894], ["O", 0.2946, 0.2942, 0.6758], ["O", 0.5106, 0.7653, 0.4934], ["O", 0.7777, 0.9459, 0.9589], ["O", 0.9413, 0.6503, 0.7058], ["Si", 0.2773, 0.715, 0.8763], ["O", 0.0037, 0.9732, 0.5946], ["Si", 0.9751, 0.0947, 0.5699], ["O", 0.9457, 0.3342, 0.6642], ["O", 0.9871, 0.2329, 0.4735], ["O", 0.9548, 0.2931, 0.9592], ["O", 0.629, 0.8405, 0.648], ["O", 0.3041, 0.4987, 0.9599], ["O", 0.7927, 0.4677, 0.9548], ["Si", 0.3611, 0.2414, 0.5068], ["Si", 0.5644, 0.5395, 0.7013], ["Si", 0.9175, 0.8777, 0.617], ["O", 0.8561, 0.1235, 0.6753], ["O", 0.8858, 0.4372, 0.732], ["Si", 0.4069, 0.3658, 0.6542], ["O", 0.9683, 0.0026, 0.7329], ["Si", 0.3269, 0.0891, 0.7738], ["Si", 0.6887, 0.1878, 0.8815], ["O", 0.7096, 0.5619, 0.695], ["Si", 0.8282, 0.5725, 0.7241], ["O", 0.884, 0.0808, 0.5303], ["O", 0.3063, 0.7387, 0.4559], ["O", 0.9397, 0.5028, 0.5967], ["O", 0.7671, 0.3096, 0.4634], ["O", 0.3678, 0.8252, 0.8897], ["Si", 0.343, 0.3371, 0.7946], ["O", 0.0821, 0.2654, 0.7263], ["Si", 0.9967, 0.3783, 0.7069], ["Si", 0.694, 0.6881, 0.7981], ["O", 0.337, 0.5931, 0.5149], ["O", 0.1229, 0.1301, 0.9825], ["O", 0.9104, 0.6329, 0.5414], ["O", 0.2432, 0.9131, 0.9534], ["O", 0.5726, 0.0033, 0.5206], ["O", 0.6425, 0.1056, 0.7786], ["Si", 0.0086, 0.0602, 0.8717], ["Si", 0.0062, 0.5189, 0.8804], ["O", 0.0191, 0.833, 0.9605], ["O", 0.9648, 0.0273, 0.8264], ["Si", 0.6065, 0.2063, 0.6182], ["Si", 0.8999, 0.3499, 0.4774], ["O", 0.1193, 0.4946, 0.9099], ["O", 0.9088, 0.0808, 0.9062], ["O", 0.2306, 0.3222, 0.8254], ["O", 0.2769, 0.1993, 0.4699], ["Si", 0.0969, 0.6667, 0.8129], ["O", 0.4022, 0.2041, 0.791], ["O", 0.3392, 0.7404, 0.6042], ["O", 0.8614, 0.8629, 0.8905], ["O", 0.4592, 0.2763, 0.9633], ["O", 0.6337, 0.133, 0.9898], ["O", 0.288, 0.3668, 0.7503], ["O", 0.0999, 0.481, 0.7046], ["O", 0.4787, 0.6438, 0.6823], ["Si", 0.4108, 0.6651, 0.4799], ["Si", 0.5713, 0.4642, 0.7909], ["O", 0.1219, 0.5051, 0.5421], ["O", 0.0578, 0.539, 0.8346], ["O", 0.9971, 0.7652, 0.8278], ["O", 0.9068, 0.9, 0.6645], ["Si", 0.2647, 0.4766, 0.9136], ["O", 0.7437, 0.6604, 0.6039], ["O", 0.1268, 0.6417, 0.9907], ["O", 0.4369, 0.9463, 0.619], ["Si", 0.2087, 0.1879, 0.8435], ["O", 0.6301, 0.1077, 0.4337], ["O", 0.4949, 0.957, 0.6996], ["O", 0.6203, 0.636, 0.9828], ["O", 0.3821, 0.14, 0.5428], ["O", 0.5102, 0.2408, 0.498], ["Si", 0.9776, 0.5014, 0.5484], ["O", 0.7648, 0.7405, 0.8364], ["O", 0.5421, 0.53, 0.7488], ["O", 0.329, 0.5834, 0.8871], ["O", 0.6572, 0.3479, 0.7843], ["O", 0.4346, 0.0297, 0.9329], ["Si", 0.8535, 0.3575, 0.9301], ["O", 0.5614, 0.7903, 0.576], ["Si", 0.883, 0.6391, 0.5907], ["O", 0.0973, 0.961, 0.8929], ["O", 0.27, 0.1298, 0.7303], ["O", 0.7578, 0.2127, 0.84], ["Si", 0.1212, 0.8625, 0.9271], ["O", 0.9309, 0.195, 0.6015], ["Si", 0.8629, 0.2317, 0.6432], ["O", 0.9667, 0.7411, 0.6113], ["O", 0.728, 0.278, 0.632], ["O", 0.1924, 0.103, 0.8005], ["Si", 0.5405, 0.9578, 0.6543], ["O", 0.3411, 0.4821, 0.6345], ["O", 0.8585, 0.2107, 0.7718], ["Si", 0.2381, 0.4847, 0.5132], ["O", 0.4471, 0.9629, 0.4584], ["O", 0.3076, 0.1207, 0.8689], ["Si", 0.5296, 0.1386, 0.534], ["O", 0.4797, 0.2775, 0.6241], ["O", 0.4912, 0.569, 0.4539], ["Hf", 0.4132, 0.2018, 0.9099], ["Si", 0.8039, 0.9791, 0.9126], ["O", 0.1833, 0.4711, 0.4679], ["O", 0.1435, 0.1259, 0.4108], ["O", 0.9106, 0.3962, 0.5235], ["Si", 0.3868, 0.8962, 0.9322], ["O", 0.3781, 0.8878, 0.5402], ["O", 0.0791, 0.1872, 0.8652], ["O", 0.4564, 0.8061, 0.9629], ["O", 0.7875, 0.8849, 0.5935], ["Hf", 0.0013, 0.1119, 0.7753], ["O", 0.0887, 0.1266, 0.539], ["O", 0.6885, 0.043, 0.892], ["Si", 0.998, 0.1102, 0.4997], ["O", 0.7507, 0.2625, 0.9181], ["O", 0.3063, 0.3445, 0.9016], ["O", 0.6258, 0.5716, 0.8178], ["O", 0.6088, 0.083, 0.6437], ["Si", 0.678, 0.7927, 0.6051], ["Si", 0.0839, 0.6244, 0.7163], ["O", 0.0947, 0.6325, 0.4196], ["O", 0.104, 0.6499, 0.7645], ["Si", 0.8876, 0.7512, 0.8605]]}, "definitions": "The barrier for holes is the channel's valence edge less the insulator's, and that for electrons is the insulator's conduction edge less the channel's. By our own rule, the glass's valence edge passes over one filled level for every 20 anions, which in oxides usually puts it 0.2 to 0.7 eV under the highest, and with nitrogen can put it further. Its conduction edge passes over up to as many empty levels that are spread over fewer than ten atoms.", "run_times": ["r²SCAN and HSE06 on the channel's crystal in our DFT code (8 atoms): 40 s on 16 vCPUs (AMD EPYC).", "melt, quench and vibrations of the glass with PET-MAD, 6 runs (114 atoms): 2,569 to 2,647 s each on 4 vCPUs (AMD EPYC).", "r²SCAN relaxation of the glass in our DFT code, 6 runs (114 atoms): 123 to 323 s each on 16 vCPUs (AMD EPYC, Intel Xeon).", "levels of the glass in our DFT code, once with HSE06 and twice with dielectric-dependent PBE0, 6 runs (114 atoms): 223 to 369 s each on 16 vCPUs (AMD EPYC, Intel Xeon).", "melt and quench of the insulator on the channel with PET-MAD, 10 runs (236 atoms): 541 to 1,343 s each on 16 vCPUs (AMD EPYC, Intel Xeon).", "r²SCAN relaxation of the stack in our DFT code, 10 runs (236 atoms): 123 to 351 s each on 16 vCPUs (AMD EPYC, Intel Xeon)."]}